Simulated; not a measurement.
{"formula": "SrPtCuSb2", "space_group": "P4/nmm", "property": "optical response and colour of a metal", "method": {"name": "r²SCAN", "program": "dft", "known_error": "In our tests on 21 metals, its reflectance near 633 nm missed the measured one by 4 percentage points in the median, but by 19 to 28 in copper, TiN and AuAl₂, and in an earlier test by 38 in VN."}, "notes": ["The spectrum is that of independent particles, without local fields or spin–orbit coupling. The free electrons' damping isn't calculated, but taken as 0.1 eV. The transitions between bands are smeared by 0.1 eV, and their lifetimes, which would smooth peaks and dips, are left out.", "A reflectance is a flat surface's at normal incidence, and the colour is that of its mirror reflection in daylight. They and ε are means over polarisations. The film is free-standing and has that mean ε, and the sunlight is AM1.5G. The sphere is far smaller than the wavelength, and a value for a range is a mean over photon energy. The dip is the lowest clear local minimum from 390 to 750 nm, and its place is only rough.", "r²SCAN puts the filled d bands of Cu too high, so any transitions from them begin too low, in a true metal by some tenths of an eV.", "The lowest plasmon is taken as the first energy at which ε₁ rises through zero with an ε₂ under 2, or under 5 if that zero is sharp. The strongest peak of energy loss can lie far higher. Over 8 eV ε₁ often grazes zero, so the plasmon can be many eV wide, and another zero could have counted. Its energy hasn't been tested against measurement."], "structure": {"origin_choice": 2, "cell": {"a": 4.611, "c": 10.845}, "sites": [["Sr", "2c", 0.25, 0.25, 0.242], ["Pt", "2c", 0.25, 0.25, 0.6273], ["Cu", "2a", 0.75, 0.25, 0], ["Sb", "2b", 0.75, 0.25, 0.5], ["Sb", "2c", 0.25, 0.25, 0.873]], "relaxed_in": "r²SCAN", "starting_structure": "a calculated one from the Open Quantum Materials Database"}, "values": {"unscreened_plasma_energy_of_free_electrons_eV": 4.05, "least_unscreened_plasma_energy_over_polarisations_eV": 2.8, "polarisation_of_plasmon_and_onset": "across c", "lowest_plasmon_eV": 13.8, "interband_onset_eV": null, "reflectance_percent": {"450 nm": 41, "550 nm": 31, "633 nm": 37, "650 nm": 40}, "permittivity_at_633_nm": {"ε1": 0.07, "ε2": 7.6}, "dip_in_reflectance": {"wavelength_nm": 570, "reflectance_percent": 30}, "interband_ε2": {"0.5 eV": 56, "0.75 eV": 36, "1 eV": 21, "1.25 eV": 16, "1.5 eV": 14, "2 eV": 7.1, "3 eV": 12, "5 eV": 7.4}, "colour_CIELAB": {"L*": 64, "a*": 7, "b*": -10, "C*": 12}, "sunlight_absorbed_by_an_opaque_piece_percent": 49, "daylight_through_a_10_nm_film_percent": 49, "width_of_hyperbolic_range_eV": 0.0, "absorption_of_a_small_sphere_in_water_um2_per_um3": {"400 to 700 nm": 17, "700 to 1350 nm": 9.6}, "mean_interband_ε2_from_800_to_2500_nm": 26}, "ground_state": {"method": "r²SCAN", "program": "dft", "energy_above_hull_meV_per_atom": 36, "magnetic_order": "none"}, "notes_on_the_results": {"notes": ["The free electrons' plasma energy is 4.05 eV (4.6 across c and 2.8 along c). The plasmon is given for light polarised across c, where the crystal conducts best. That polarisation's ε₁ first rises through zero at 2.00 eV, but with an ε₂ of 7.9 that is too damped to count as a plasmon. The lowest zero that is sharp, or has little loss, is the plasmon at 13.80 eV.", "Up to 8 eV, the mean ε₂ of the transitions between bands has a local peak of 13 at 3.2 eV. For light polarised across c, the ε₂ of the transitions between bands is already over 1 at 0.3 eV, the lowest energy that is looked at, so no onset is given. A clear window, in which it stays under 1 just above the plasmon, is looked for only where the plasmon lies under 5 eV.", "At 633 nm, by axis, ε is −0.51 + 8.1i across c and 1.2 + 6.6i along c. Depending on the polarisation, it reflects 40% across c and 32% along c, a contrast of 8 points.", "Between 0.5 and 5 eV, a small sphere of it in water absorbs with its most prominent peak at 1.95 eV, where its cross-section for each volume is 22 μm² per μm³ and ε is −0.61 + 8.2i for the polarisation that absorbs most. By 5 eV that cross-section has risen further, to 63. The sphere's plasmon needs ε₁ near −3.5 and a small ε₂.", "From 5.20 eV to 5.81 eV, ε₁ is negative for one polarisation and positive for another, and that is the widest of several such stretches. But to count as hyperbolic it has to be larger in size than ε₂ in both, and no such range is 0.05 eV wide. Within that stretch it comes nearest at 5.56 eV, where ε is 0.57 + 6.8i across c and −1.5 + 6.6i along c."]}, "run_times": {"this_property": ["r²SCAN single point with independent-particle optics (10 atoms, 256 k-points, 128-point k-mesh for the optics, 163 bands, k·p interpolation between the k-points): 1.9 min on 4 vCPUs (AMD EPYC)."]}}